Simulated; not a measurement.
{"material": "amorphous SiO₂/largely crystalline HfO₂ with an oxide layer of 50% Lu and 50% Pa", "family": "dipole layers between amorphous silica and largely crystalline hafnia", "design": {"dopant": "Lu", "codopant": "Pa", "share": 50}, "added_cations_1e14_per_cm2": {"Lu": 3.63, "Pa": 3.63}, "method": "Learned potentials made this structure. NEP89 quenched the two films, and PET-MAD relaxed them, and then, with every mass set to 25 u, melted the middle of the stack at 5000 K, held it at 3200 K for 4.5 ps, cooled it to 1400 K in 9 ps and then to 100 K, and relaxed it. r²SCAN at 500 eV (PAW, Γ point, dipole correction) then relaxed it for up to 12 steps, towards 0.12 eV/Å. Atoms tagged 0 stayed where the potentials put them, and those tagged 2 moved as one body. The undoped stacks' and crystalline oxides' values were calculated beforehand in the DFT code, with the same PAW files. A threshold shift is the vacuum step of a blank, which is the same stack with a layer of HfO₂, less this stack's.", "check_against_measurements": "This method missed its check: for six elements, differences between mean shifts were 0.32 V off, where 0.25 was allowed and predicting no change gives 0.44. That supports a large change's direction, and not its size. The other quantities are unchecked. No measured shift was compared for Lu. No measured shift was compared for Pa.", "limits": "There is no silicon channel, gate metal or fixed charge, and the layer was put at the interface by hand. The potentials have no explicit long-range electrostatics. PET-MAD's energies favour large dipoles more than r²SCAN's do, so it probably exaggerates differences between layers. The slab's free faces can set its gap. The melt's height is fixed by an assumed volume for each oxide, which the added thickness mostly repeats.", "note": "This is one small glass. Its step scatters from glass to glass by 0.6 to 1.2 V, depending on the layer, so only the mean of many is a prediction. A state's shares are as the DFT code divides it among the atoms, and another division would give other shares.", "zero_of_the_shifts": "The blank only adds HfO₂ to HfO₂, which should shift nothing, yet its vacuum step lies 0.26 ± 0.05 V from that of the stack with no layer, for an unknown cause. So the zero of these shifts is unsure by about that much, and those from the blank were mostly more negative than the measured ones.", "threshold_shift_of_all_cells_V": {"mean": 0.011, "standard_error": 0.061, "cells": 128, "mean_from_the_stack_with_no_layer": 0.276}, "r2SCAN": {"vacuum_step_hafnia_less_silica_eV": -0.151, "slab_gap_eV": 1.878, "highest_filled_state_shares": {"O": 0.95, "Si": 0.0, "Hf": 0.05, "Pa": 0.0, "Lu": 0.0}, "lowest_empty_state_shares": {"O": 0.09, "Si": 0.0, "Hf": 0.0, "Pa": 0.91, "Lu": 0.0}, "threshold_shift_V": -1.489, "largest_force_left_eV_per_angstrom": 0.461, "dopants": {"Lu": {"effective_coordination_number": 5.97, "oxygen_bond_angstrom": 2.241, "share_of_its_oxygens_on_Si": 0.43, "share_of_its_oxygens_on_Hf": 0.61}, "Pa": {"effective_coordination_number": 4.94, "oxygen_bond_angstrom": 2.157, "share_of_its_oxygens_on_Si": 0.45, "share_of_its_oxygens_on_Hf": 0.55}}, "Si_O_Si_bridges": 41, "oxygens_on_one_Si": 14, "O_O_bonds": 0}, "HSE06_on_that_structure": {"vacuum_step_hafnia_less_silica_eV": -0.169, "slab_gap_eV": 3.344}, "structure_from_the_learned_potentials": {"cell_angstrom": [10.5, 10.5, 29.0], "elements": "O O Si O Si O Si O O O O Si O Si O O Si O O O O O O Si O O O O Si O O O Si Si Si O O Si O O Si O Si O O Si Si O O Si O Si Si O Si Si O O O O O O O O O O O Si O O Si Si O O Hf Hf O O O Hf Hf O O O O Hf Hf O Hf O Hf Hf O O O O O O O Hf Hf O O O O O O O O O Hf Hf O O O Hf Hf O O Hf O Hf O O O O Hf O Hf Hf O Hf Hf O O O O O Hf O Hf O O O Pa Lu O Lu Lu O Pa O O O O O O O O O O Pa Pa O O O Lu O", "tags": "000011001110110101010000001100001000010110110011101011110100011001001010111221221112122122212111212211112111122112121222212221112221122212121221111111111111111111111111", "positions_angstrom": [[2.664, 7.051, 7.341], [5.564, 3.476, 7.812], [6.219, 0.589, 6.842], [2.446, 10.055, 8.752], [5.886, 5.422, 13.128], [5.745, 2.042, 10.051], [6.163, 3.412, 6.312], [1.375, 8.033, 5.308], [6.966, 8.569, 12.149], [7.231, 6.81, 10.108], [9.644, 8.928, 12.25], [8.824, 4.387, 7.13], [5.285, 6.598, 11.987], [4.14, 10.455, 14.619], [7.292, 1.156, 7.954], [8.753, 3.186, 12.547], [5.41, 6.345, 5.818], [3.931, 7.258, 9.667], [6.736, 7.254, 5.509], [0.091, 10.197, 9.966], [0.376, 8.959, 7.56], [8.032, 5.595, 7.81], [9.531, 3.603, 8.37], [0.558, 3.048, 8.392], [3.46, 4.846, 8.391], [6.916, 9.828, 6.108], [5.516, 6.071, 14.544], [4.993, 1.234, 14.071], [0.179, 8.973, 5.961], [4.008, 6.889, 5.124], [3.392, 2.081, 8.413], [5.607, 4.732, 5.495], [2.01, 4.029, 10.724], [7.649, 8.38, 6.3], [3.836, 6.4, 8.268], [9.908, 4.815, 5.989], [5.872, 1.86, 5.845], [8.628, 1.769, 11.855], [5.21, 6.528, 7.417], [1.312, 8.036, 10.075], [0.053, 10.02, 11.586], [7.77, 8.082, 7.91], [6.876, 7.048, 11.639], [9.727, 6.773, 9.41], [9.162, 8.438, 5.662], [3.307, 0.58, 7.79], [8.215, 6.833, 8.827], [10.104, 1.042, 12.144], [1.51, 9.86, 12.369], [0.934, 4.253, 5.884], [1.446, 4.052, 12.24], [4.21, 3.451, 8.676], [7.066, 1.275, 9.543], [4.968, 10.143, 11.588], [1.027, 9.293, 8.999], [6.6, 10.036, 11.577], [0.987, 2.714, 5.262], [3.622, 3.617, 10.427], [1.383, 4.032, 7.413], [1.86, 5.415, 5.251], [4.829, 0.07, 7.538], [1.125, 2.945, 9.878], [7.066, 10.202, 10.049], [2.594, 0.757, 6.335], [7.766, 3.491, 6.33], [2.374, 0.668, 18.782], [0.278, 0.039, 5.455], [2.464, 6.873, 5.721], [1.79, 5.432, 18.282], [0.528, 1.597, 7.644], [0.446, 6.634, 10.488], [1.073, 1.298, 6.114], [4.985, 10.066, 15.981], [2.651, 0.53, 15.072], [8.919, 9.917, 15.733], [2.518, 8.744, 23.455], [1.048, 8.747, 22.061], [4.075, 9.008, 13.854], [9.019, 8.755, 21.854], [2.52, 1.742, 23.454], [9.703, 8.735, 19.288], [10.472, 0.012, 20.11], [4.785, 8.229, 17.958], [1.373, 10.496, 23.876], [1.463, 8.504, 15.67], [2.52, 5.24, 23.452], [10.436, 3.494, 22.339], [8.02, 2.761, 18.733], [7.773, 5.246, 23.439], [3.818, 6.993, 23.825], [5.182, 6.995, 22.349], [3.951, 1.724, 19.633], [3.816, 10.494, 23.83], [3.249, 6.579, 16.179], [6.79, 3.558, 16.613], [4.689, 10.396, 20.154], [9.019, 1.745, 21.857], [9.84, 7.086, 17.721], [1.051, 5.243, 22.056], [5.18, 10.494, 22.352], [3.239, 5.065, 19.616], [4.873, 5.348, 18.407], [0.0, 0.012, 14.847], [7.868, 1.123, 15.992], [3.765, 8.748, 21.869], [5.015, 3.451, 20.216], [10.223, 6.987, 20.211], [0.288, 6.172, 15.154], [10.355, 3.58, 20.151], [6.295, 8.746, 22.056], [5.184, 3.494, 22.349], [9.539, 5.267, 19.419], [5.034, 2.118, 17.987], [6.297, 1.743, 22.062], [0.464, 2.842, 14.489], [10.438, 6.995, 22.338], [8.779, 6.283, 16.119], [9.07, 6.998, 23.807], [6.627, 10.493, 23.874], [7.772, 8.746, 23.441], [9.023, 5.247, 21.854], [1.334, 6.886, 16.947], [1.372, 3.495, 23.876], [9.068, 10.498, 23.817], [3.769, 1.742, 21.868], [2.584, 6.93, 20.181], [1.353, 1.264, 13.613], [9.47, 4.687, 17.435], [7.774, 1.744, 23.445], [10.434, 10.498, 22.342], [3.817, 3.49, 23.825], [6.254, 3.792, 18.571], [0.706, 1.843, 19.448], [6.297, 5.246, 22.055], [6.628, 3.498, 23.87], [1.375, 6.992, 23.87], [2.428, 3.103, 19.688], [9.067, 3.496, 23.81], [6.41, 7.142, 18.824], [3.769, 5.241, 21.868], [8.792, 2.855, 16.977], [1.051, 1.746, 22.06], [6.629, 6.997, 23.868], [9.78, 9.761, 17.445], [3.557, 8.317, 11.606], [0.472, 8.054, 13.781], [5.12, 7.236, 20.301], [5.851, 1.728, 16.028], [4.731, 2.198, 11.992], [7.78, 8.508, 19.167], [10.208, 4.531, 13.484], [8.682, 4.632, 14.946], [0.057, 1.873, 17.596], [2.777, 1.774, 12.487], [8.395, 1.9, 10.265], [10.393, 6.377, 12.002], [7.514, 5.448, 19.235], [8.845, 8.048, 15.039], [1.62, 8.551, 18.259], [6.896, 6.948, 16.764], [7.383, 0.768, 12.398], [4.884, 7.598, 15.863], [3.37, 8.679, 19.691], [5.492, 3.934, 12.893], [1.534, 5.489, 10.127], [7.437, 5.918, 12.675], [1.368, 10.288, 16.838], [2.372, 7.247, 12.649]]}, "structure_after_r2SCAN": {"cell_angstrom": [10.5, 10.5, 29.0], "elements": "O O Si O Si O Si O O O O Si O Si O O Si O O O O O O Si O O O O Si O O O Si Si Si O O Si O O Si O Si O O Si Si O O Si O Si Si O Si Si O O O O O O O O O O O Si O O Si Si O O Hf Hf O O O Hf Hf O O O O Hf Hf O Hf O Hf Hf O O O O O O O Hf Hf O O O O O O O O O Hf Hf O O O Hf Hf O O Hf O Hf O O O O Hf O Hf Hf O Hf Hf O O O O O Hf O Hf O O O Pa Lu O Lu Lu O Pa O O O O O O O O O O Pa Pa O O O Lu O", "tags": "000011001110110101010000001100001000010110110011101011110100011001001010111221221112122122212111212211112111122112121222212221112221122212121221111111111111111111111111", "positions_angstrom": [[2.664, 7.051, 7.341], [5.564, 3.476, 7.812], [6.219, 0.589, 6.842], [2.446, 10.055, 8.752], [5.846, 5.331, 12.964], [5.833, 1.979, 10.056], [6.163, 3.412, 6.312], [1.375, 8.033, 5.308], [6.968, 8.509, 12.127], [7.226, 6.806, 10.055], [9.732, 8.77, 12.199], [8.824, 4.387, 7.13], [5.256, 6.547, 11.862], [4.266, 10.334, 14.502], [7.292, 1.156, 7.954], [8.876, 3.089, 12.475], [5.41, 6.345, 5.818], [3.956, 7.272, 9.634], [6.736, 7.254, 5.509], [0.082, 10.128, 9.945], [0.376, 8.959, 7.56], [8.032, 5.595, 7.81], [9.531, 3.603, 8.37], [0.558, 3.048, 8.392], [3.46, 4.846, 8.391], [6.916, 9.828, 6.108], [5.396, 5.952, 14.367], [5.084, 1.105, 13.908], [0.179, 8.973, 5.961], [4.008, 6.889, 5.124], [3.392, 2.081, 8.413], [5.607, 4.732, 5.495], [2.065, 4.003, 10.687], [7.649, 8.38, 6.3], [3.836, 6.4, 8.268], [9.908, 4.815, 5.989], [5.872, 1.86, 5.845], [8.716, 1.663, 11.819], [5.21, 6.528, 7.417], [1.358, 7.982, 10.021], [0.108, 9.895, 11.556], [7.77, 8.082, 7.91], [6.851, 7.002, 11.578], [9.746, 6.754, 9.389], [9.162, 8.438, 5.662], [3.307, 0.58, 7.79], [8.236, 6.834, 8.809], [10.159, 0.891, 12.16], [1.612, 9.726, 12.239], [0.934, 4.253, 5.884], [1.612, 4.028, 12.23], [4.21, 3.451, 8.676], [7.139, 1.21, 9.54], [5.01, 10.108, 11.49], [1.044, 9.261, 8.984], [6.646, 9.975, 11.528], [0.987, 2.714, 5.262], [3.672, 3.593, 10.385], [1.383, 4.032, 7.413], [1.86, 5.415, 5.251], [4.829, 0.07, 7.538], [1.147, 2.922, 9.871], [7.132, 10.123, 10.006], [2.594, 0.757, 6.335], [7.766, 3.491, 6.33], [2.758, 0.314, 18.576], [0.278, 0.039, 5.455], [2.464, 6.873, 5.721], [1.715, 5.124, 18.287], [0.528, 1.597, 7.644], [0.483, 6.592, 10.443], [1.073, 1.298, 6.114], [5.168, 9.883, 15.786], [2.793, 0.394, 14.993], [9.121, 9.604, 15.618], [2.906, 8.464, 23.156], [1.436, 8.467, 21.762], [4.151, 8.917, 13.687], [9.407, 8.475, 21.555], [2.908, 1.462, 23.155], [9.941, 8.452, 19.149], [10.83, -0.281, 19.858], [4.92, 7.981, 17.711], [1.76, 10.216, 23.576], [2.034, 8.166, 15.498], [2.907, 4.96, 23.153], [10.824, 3.214, 22.04], [8.359, 2.456, 18.51], [8.161, 4.966, 23.14], [4.205, 6.713, 23.526], [5.57, 6.715, 22.05], [4.366, 1.436, 19.342], [4.204, 10.213, 23.531], [3.448, 6.057, 16.295], [7.207, 3.342, 16.361], [5.068, 10.12, 19.877], [9.407, 1.465, 21.558], [10.068, 6.798, 17.525], [1.439, 4.963, 21.757], [5.568, 10.214, 22.052], [3.531, 4.778, 19.415], [5.158, 5.055, 18.24], [0.248, -0.421, 14.712], [8.166, 0.863, 15.784], [4.153, 8.468, 21.57], [5.432, 3.131, 19.942], [10.564, 6.725, 19.955], [0.507, 5.956, 14.986], [10.734, 3.263, 19.86], [6.682, 8.466, 21.756], [5.571, 3.214, 22.049], [10.126, 4.997, 19.028], [5.4, 1.886, 17.684], [6.685, 1.463, 21.763], [0.439, 2.627, 14.454], [10.826, 6.715, 22.038], [8.837, 6.057, 16.031], [9.458, 6.718, 23.508], [7.014, 10.212, 23.574], [8.159, 8.466, 23.141], [9.41, 4.967, 21.555], [1.539, 6.57, 16.779], [1.76, 3.215, 23.576], [9.456, 10.217, 23.518], [4.156, 1.461, 21.569], [2.934, 6.645, 19.903], [1.413, 1.09, 13.601], [9.821, 4.36, 17.036], [8.162, 1.464, 23.146], [10.822, 10.217, 22.043], [4.205, 3.21, 23.525], [6.651, 3.563, 18.316], [1.099, 1.542, 19.256], [6.685, 4.966, 21.755], [7.015, 3.218, 23.571], [1.763, 6.712, 23.571], [2.822, 2.811, 19.395], [9.455, 3.216, 23.511], [6.68, 6.872, 18.505], [4.156, 4.961, 21.569], [9.191, 2.495, 16.794], [1.438, 1.466, 21.761], [7.016, 6.716, 23.569], [10.03, 9.447, 17.278], [3.544, 8.335, 11.522], [0.635, 7.881, 13.7], [5.446, 7.028, 20.009], [6.176, 1.576, 15.75], [4.717, 2.077, 11.907], [8.024, 8.237, 18.89], [10.338, 4.422, 13.407], [8.713, 4.716, 14.589], [0.439, 1.501, 17.396], [2.754, 1.658, 12.406], [8.501, 1.787, 10.228], [10.485, 6.29, 11.962], [7.92, 5.256, 18.688], [9.104, 7.762, 14.911], [1.836, 8.235, 18.072], [6.942, 6.845, 16.421], [7.463, 0.673, 12.355], [4.766, 7.435, 15.681], [3.649, 8.441, 19.462], [5.494, 3.831, 12.75], [1.554, 5.437, 10.059], [7.393, 5.828, 12.552], [1.618, 9.976, 16.732], [2.479, 7.13, 12.538]]}, "run_times": ["melt and quench of 2 cells with the learned potential PET-MAD, 64 runs (168 atoms): 2,762 to 5,632 s each on 4 vCPUs (AMD EPYC, Intel Xeon).", "r²SCAN relaxation, 128 runs (168 atoms): 359 to 2,607 s each on 16 vCPUs (AMD EPYC, Intel Xeon).", "HSE06 single point, 4 runs (168 atoms): 468 to 1,078 s each on 16 vCPUs (AMD EPYC, Intel Xeon)."]}